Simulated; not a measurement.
{"formula": "BaFeIrP2", "space_group": "I-4m2", "property": "relaxed structure and formation energy", "method": {"name": "r²SCAN", "program": "dft", "known_error": "On magnetic metals in our tests, it missed measured formation enthalpies by 0.08 eV per atom and volumes by 2% on average. Its competing phases and elements may have used any of our builds. Put on one zero, their energies agreed within 0.13 meV per atom in nine of ten, but about one magnetic run in fifty ended in another state."}, "notes": ["A learned potential took the relaxation's first steps, and DFT finished it. No distortion of lower symmetry was looked for, except any that an order of spins or orbitals brings, so the crystal may be unstable against one.", "The values with spin–orbit coupling rest on a further run, with no atom moved and the spins started along c. All the others leave it out.", "The hull is built from a list of measured and predicted phases of these elements, in the same method. Most of those were relaxed by a learned potential and then loosely by DFT, which in a few left the potential's cell as it was.", "In our tests the cohesive energies of 22 transition metals missed by 0.4 eV per atom on average, and a compound carries its elements' errors in proportion.", "The states at the Fermi level are averaged over about 0.1 eV.", "Our list of phases has no other structure of this formula, so none was compared.", "r²SCAN puts the magnetic metals Cr, Fe and Co too low in energy beside many of their compounds, so one that has been made can seem unstable, most of all where that element is among its competing phases. In our tests, the formation energies of CoSb, Co₂P, Zr₂Co, HfCo₂, FeGe, FeSi and Cr₃Si lay about 0.1 to 0.2 eV per atom above measured ones, but those of Pt's alloys with Cr or Fe (CrPt₃, FePt, FePt₃ and Fe₃Pt) lay about as far below.", "r²SCAN can give a metal moments that are too large, or that the real one lacks, and can choose the wrong order."], "caution": "Some of these results are doubtful; see the notes after them.", "structure": {"cell": {"a": 3.96, "c": 12.5}, "sites": [["Ba", "2a", 0, 0, 0], ["Fe", "2c", 0, 0.5, 0.25], ["Ir", "2d", 0, 0.5, 0.75], ["P", "4e", 0, 0, 0.3455]], "relaxed_in": "r²SCAN", "before_relaxation": {"source": "a calculated one from the Open Quantum Materials Database", "space_group": "I-4m2", "cell": {"a": 3.915, "c": 12.569}, "sites": [["Ba", "2a", 0, 0, 0], ["Fe", "2c", 0, 0.5, 0.25], ["Ir", "2d", 0, 0.5, 0.75], ["P", "4e", 0, 0, 0.3454]]}}, "values": {"formation_energy_eV_per_atom": -0.881, "energy_above_hull_meV_per_atom": 30, "cohesive_energy_eV_per_atom": 5.0, "band_gap_eV": 0.0, "states_at_fermi_level_per_eV_per_atom": 0.7, "unenhanced_sommerfeld_coefficient_mJ_per_K2_per_mol_of_atoms": 1.64, "density_g_per_cm3": 7.58, "volume_Å3_per_atom": 19.61, "magnetic_order": "antiferromagnetic", "kind_of_order_is_decided_in_this_method": true, "net_moment_μB_per_formula_unit": 0.0, "formation_energy_with_spin_orbit_eV_per_atom": -0.876, "band_gap_with_spin_orbit_eV": 0.0, "states_at_fermi_level_with_spin_orbit_per_eV_per_atom": 0.69, "dimensions_of_bonding": 3, "is_polar": false, "nearest_neighbours_Å": {"Fe–P": 2.31, "Ir–P": 2.31, "Ba–P": 3.4}, "neighbours": {"Ba": "8 P at 3.40 Å [BaP₈ cube]", "Fe": "4 P at 2.31 Å and 4 Ir at 2.80 Å [FeP₄ tetrahedron, angles 105 to 118°]", "Ir": "4 P at 2.31 Å and 4 Fe at 2.80 Å [IrP₄ tetrahedron, angles 105 to 118°]", "P": "2 Fe at 2.31 Å, 2 Ir at 2.31 Å and 4 Ba at 3.40 Å"}, "shortest_distances_of_other_pairs_Å": {"Ba–Fe": 3.7, "Ba–Ir": 3.7, "Ba–Ba": 3.96, "Fe–Fe": 3.96, "Ir–Ir": 3.96}, "lowest_mixture_of_other_formulas": [{"formula": "BaFe2P2", "space_group": "I4/mmm", "share_of_atoms": 0.5, "formation_energy_eV_per_atom": -0.812, "structure_is_from": "the Materials Project"}, {"formula": "BaIr2P2", "space_group": "C2/c", "share_of_atoms": 0.5, "formation_energy_eV_per_atom": -1.009, "structure_is_from": "Alexandria"}], "energy_above_that_mixture_meV_per_atom": 30}, "notes_on_the_results": {"notes": ["Through its 8 P, Ba shares faces with 4 Ba, edges with 4 Ba, 4 Fe and 4 Ir, and corners with 8 Fe and 8 Ir. Through its 4 P, Fe shares edges with 4 Ba and 4 Ir, and corners with 8 Ba and 4 Fe (Fe–P–Fe 118°). Through its 4 P, Ir shares edges with 4 Ba and 4 Fe, and corners with 8 Ba and 4 Ir (Ir–P–Ir 118°).", "The formation energy is relative to bcc Ba, ferromagnetic bcc Fe, fcc Ir and black P (measured enthalpies usually start from red P or else from white P, which lies higher).", "The BaIr₂P₂ in the mixture lies 28 meV per atom below a measured form, which is in space group I4/mmm (COD 1531850).", "In its magnetic order, a distortion strains the crystal by up to 0.4%, which is averaged out in the structure that is given."]}, "run_times": {"relaxation_and_ground_state": ["The learned potential PET-OMat, first guess at the structure, which DFT may not use (5 atoms): 12 s on 4 vCPUs (AMD EPYC).", "r²SCAN single point, 15 runs: from 8 s (5 atoms, 512 k-points, light settings) to 35 s (10 atoms, 256 k-points, spin-polarised, light settings) on 4 vCPUs (AMD EPYC), summing to 4.8 min.", "r²SCAN single point, 3 runs (10 atoms, spin-polarised): from 16 s (504 k-points) to 20 s (288 k-points, light settings) on 16 vCPUs (AMD EPYC), summing to 52 s.", "r²SCAN relaxation, 2 runs (5 atoms, 400 k-points, 5 steps): 14 to 15 s each on 4 vCPUs (AMD EPYC).", "r²SCAN relaxation, 3 runs (spin-polarised): from 14 s to 19 s (both of those: 5 atoms, 400 k-points, 7 steps) on 16 vCPUs (AMD EPYC), summing to 48 s.", "r²SCAN single point with band energies (10 atoms, 504 k-points, bands at 211 k-points, spin-polarised): 40 s on 16 vCPUs (AMD EPYC).", "r²SCAN single point with density of states (10 atoms, 90 k-points, 720-point k-mesh for the density of states, spin-polarised): 25 s on 16 vCPUs (AMD EPYC).", "r²SCAN+SOC single point with density of states (10 atoms, 90 k-points, 720-point k-mesh for the density of states): 37 s on 16 vCPUs (AMD EPYC).", "Together these used 76 vCPU-minutes."]}}